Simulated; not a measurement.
{"formula": "La6CoRh2Ir", "space_group": "R3", "property": "Mössbauer parameters", "of": {"nucleus": "193Ir"}, "method": {"name": "r²SCAN", "program": "dft", "known_error": "These runs use's own PAW data, which differ from the ground state's."}, "notes": ["Spin–orbit coupling is left out, which can move the gradients at and beside Ir. In our tests it moved some heavy elements' by next to nothing, and Bi's in Bi₂Se₃ by over half.", "The remaining notes are on the crystal's structure and ground state.", "r²SCAN puts the magnetic metals Cr, Fe and Co too low in energy beside many of their compounds, so one that has been made can seem unstable, most of all where that element is among its competing phases."], "values": {"sites": {"Ir": {"isomer_shift_mm_per_s": 3.36, "quadrupole_splitting_mm_per_s": -2.05, "Vzz_1e21_V_per_m2": -13.3, "asymmetry": 0, "Vzz_axis": "along c (towards a neighbouring Rh)"}}}, "structure": {"cell": {"a": 7.153, "c": 19.581}, "sites": [["La", "9b", -0.0006, 0.3235, 0], ["La", "9b", 0.0015, 0.6632, 0.832], ["Co", "3a", 0, 0, 0.0893], ["Rh", "3a", 0, 0, 0.2475], ["Rh", "3a", 0, 0, 0.7453], ["Ir", "3a", 0, 0, 0.585]], "relaxed_in": "r²SCAN", "starting_structure": "a calculated one from the Alexandria database"}, "ground_state": {"method": "r²SCAN", "program": "dft", "energy_above_hull_meV_per_atom": 80, "magnetic_order": "none"}, "notes_on_the_results": {"notes": ["The parameters are for atoms at rest. Velocities are for the γ ray of 73 keV. The splitting has the sign of eQVzz, for the ground level's tabulated quadrupole moment Q of +751 mb (Stone, IAEA, INDC(NDS)-0833, 2021).", "By Löwdin's projections in the DFT code, Ir's d orbitals hold 8.12 electrons, and dxy + dx²−y² − (dxz + dyz)/2 − dz² is +0.03, with z along the axis of Vzz. These counts move charge from anions to cations, so they compare only between sites with like neighbours, and to about 0.03 electron. A positive imbalance makes Vzz more positive, but uneven p orbitals, which aren't counted, often outweigh it.", "The isomer shift is against Ir metal, from the density at the nucleus by a straight line that is fitted to the measured shifts of 7 sites. So few sites make the known error itself unsure, and five of them are complex ions, which we calculated in salts of our own choice."]}, "run_times": {"this_property": ["r²SCAN single point with electric field gradients (10 atoms, 12×12×12 k-mesh): 55 s on 16 vCPUs (AMD EPYC).", "r²SCAN single point with electric field gradients on a coarser k-mesh as a check (10 atoms, 9×9×9 k-mesh): 5.9 min on 4 vCPUs (Intel Xeon).", "r²SCAN single point (10 atoms, 7×7×7 k-mesh): 28 s on 16 vCPUs (AMD EPYC).", "Together these used 46 vCPU-minutes."]}}